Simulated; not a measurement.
{"property": "core-level binding energies and their shifts (XPS)", "surface": "Si(100)-(2×1), with one H on each dimer atom", "species": "What this step leaves on the surface.", "step": "Ligand exchange on a hydrogen-ended face, on Si(100)-(2×1), with one H on each dimer atom: Cu(acac)₂ binds at Si–H and loses acac as Hacac", "equation": "Si–H* + Cu(acac)₂ → Si–Cu(acac)* + Hacac", "notation": "A star marks what is bound to the surface. acac is acetylacetonato.", "molecules": ["Cu(acac)₂, bis(acetylacetonato)copper", "Hacac, acetylacetone (enol)"], "structure_from": "r²SCAN+rVV10 in our DFT code relaxed it, after a search with a learned potential. In that functional the step's energy is +0.32 eV, where a negative one is downhill. That doesn't show that the step occurs, and the product may have lower forms.", "series": ["Core levels after a step on several surfaces: Cu(acac)₂ binds at X–H and loses acac as Hacac, changing the surface", "Core levels after a step on Si(100)-(2×1), with one H on each dimer atom: M(acac)₂ binds at Si–H and loses acac as Hacac, changing the central atom M", "Core levels after a step on Si(100)-(2×1), with one H on each dimer atom: CuL₂ binds at Si–H and loses L as HL, changing the ligand L"], "slab": "The slab was cut from the bulk crystal, with 7 atomic layers and an H-capped back. The lowest 2 layers and their H are held. Here its cell has 56 Si, 30 H, Cu, 5 C and 2 O in all, on 1.18 nm², which makes 0.85 of the added species per nm². This is the flat monohydride, whereas a wafer that was last cleaned in HF is rougher and richer in H.", "definition": "A binding energy is the energy that takes one electron out of that atom's core shell, with the other electrons relaxed and the nuclei held, as in the main line of an X-ray photoelectron spectrum (XPS). It counts from the clean face's vacuum level, with the substrate's own lines held where they are on the clean face, as spectra are aligned in practice. A measured spectrum counts from the sample's Fermi level, and so lies several eV lower, so it's the distances between the lines here, the substrate's included, that compare with one. A shift is this line less the other, so that a positive one is a higher binding energy. Its initial-state part is the change in the depth of the shell's Kohn–Sham level without a hole, and its final-state part is the rest, which is negative where the hole is better screened. Satellites, multiplets and vibrations are left out.", "method": "Plane-wave PAW DFT in VASP 6.6.1, in r²SCAN, HSE06 and PBEsol, all on that one structure, with a cutoff of 450 eV, real-space projectors, Gaussian smearing of 0.05 eV, a shifted 2×2 mesh, and the Coulomb kernel cut off across the vacuum. The PAW files are Si_GW, H, Cu, C and O. Each energy is the difference of two self-consistent total energies, with and without the hole (ΔSCF). The hole is spherical and has no spin, and the rest of the core is frozen. The runs are spin-polarised, with the total moment held at 1 μB. The electron leaves the slab. Our own classical correction turns the thin slab, with a hole in every cell, into a thick solid with one hole. It treats the hole as a charge in a layered dielectric (after Komsa and Pasquarello, Phys. Rev. Lett. 110, 095505, 2013), whose permittivity is the slab's own answer to a field in r²SCAN. With a hole the bands' fillings are held, with few or no empty bands, so VASP's warnings of too few bands and of their order are expected. The energy is minimised until a step gains under 3 meV, or for at most 21 steps (twice, if those still gain over 30), in PBEsol from the ground state's orbitals, and then in each other functional from the last one's. That aims at the state which grows out of the ground state, though where the hole pulls an empty level down, electrons can drift into it. HSE06 took one point of that mesh, plus r²SCAN's change from there to the whole mesh. Charges are Bader's, from critic2, and count the hole's own. They're only a rough guide to a shift, since a hole makes its atom's basin swell, and the border between two atoms of one element moves easily. So a species' gain of Bader electrons overstates what the hole draws from the slab, most of all where its atom is bonded to the surface. A bond here is a distance within about 0.4 Å of the sum of two covalent radii.", "scale": "The calculation gives only differences, so each functional is made to match one measured line of each element, which no shift depends on: Cu 2p3/2 at 932.7 eV from the Fermi level in copper (as given by the X-Ray Data Booklet), with HSE06 made to match r²SCAN on Cu(hfac)(vtms) gas instead; O 1s at 539.9 eV in H2O gas (as given by Ozaki et al., 2016); C 1s at 290.84 eV in CH4 gas (as given by Wang and Chong, 2025); Si 2p3/2 at 107.1 eV in SiH4 gas (our estimate from the 107.3 eV that Ozaki et al., 2016 give for Si 2p, which we take for the doublet's centre). ", "known_errors": "Our lab check was on bare and ended faces of Si, Ge, diamond and SiC, small organic molecules on Si and Ge, and bare III–V faces. r²SCAN missed 31 measured shifts between two lines of one element in one sample by 0.12 eV on average, or 25% of their mean size (HSE06 by 0.12 eV and PBEsol by 0.14 eV), and by 0.6 at most, and had the right sign in 24 of the 25 of 0.2 eV or more. It missed 6 distances between lines of unlike elements by 0.17 eV on average, or 0.06% (HSE06 by 0.16 eV and PBEsol by 0.24 eV), and by 0.3 at most. In a change of those from one species or surface to another it missed by 0.23 eV, or 25% of the changes' mean size. That met our own marks. It had no case like this one, with such a species on this sort of substrate, so these values' errors may be larger. A transition metal's own line in a compound is less sure: r²SCAN missed 6 measured shifts of Ti, Cr, Fe and Co between gases by 0.45 eV on average, or 18% (HSE06 by 0.30 eV). The scale of Cu is set in a metallic crystal, and carries over to other materials less well. On such scales r²SCAN's binding energies of gases were off from measurements by -0.1 to +0.1 eV for Sn, -1.2 to -0.3 eV for Ti, -1.1 to -0.3 eV for Cr, +0.3 to +0.4 eV for Fe and +0.2 to +0.9 eV for Co (at most 0.3%), and no other element was tested. A distance between such a line and another element's has that error too, and shifts between like compounds should be surer. On the molecules by which we chose the PAW files, r²SCAN's shifts differed on average from those of all-electron PySCF, whose whole core relaxes, by 0.09 eV for Cu (16%; 3 molecules; 0.10 eV in the final-state part alone), 0.03 eV for O (2%; 8 molecules; 0.05 eV in the final-state part alone), 0.05 eV for C (1%; 10 molecules; 0.03 eV in the final-state part alone) and 0.18 eV for Si (7%; 6 molecules; 0.11 eV in the final-state part alone). In tests on a few insulators and semiconductors, a line moved by 0.03 eV on average and 0.16 at most with the holes twice as far apart, at the same coverage (21 holes, in PBEsol); by 0.03 eV on average and 0.10 at most with a thicker slab (9 holes, in PBEsol); by 0.01 eV on average and 0.08 at most with a finer k-mesh (15 holes, in PBEsol); by 0.03 eV on average and 0.13 at most with a cutoff of 600 eV and exact projectors (9 holes, in r²SCAN). No shift of a surface species from a free molecule was checked against measurements, and such a one also has the error of the face's vacuum level. The lines are for this coverage, and include the field of the species in the other cells. In three PBEsol tests outside metals, a quarter of the coverage moved a line by 0.14 to 0.37 eV, or 14 to 27% of the species' change to the vacuum level. A line also depends on its structure: bonds 0.02 Å shorter moved one molecule's Hf 4f by 0.22 eV.", "substrate": {"about": "Its own lines are of a hole on one atom near the clean slab's middle, which is only 4 Å under its outermost atoms, moved by their initial-state shifts to the mean of that element's atoms there.", "binding_energy_eV": {"Si 2p3/2": {"r²SCAN": 103.85, "HSE06": 103.91, "PBEsol": 103.99}}, "standard_deviation_of_those_atoms'_levels_in_r²SCAN_eV": {"Si": 0.17}, "electronic_permittivity_in_the_slab's_middle_in_r²SCAN": 11.6, "change_of_the_vacuum_level_from_the_clean_face's_in_r²SCAN_eV": -0.43}, "lines": [{"line": "Cu 2p3/2", "atom": "Cu1", "which_is": "Cu in C5H7CuO2, bonded to 2 O, and to 2 Si of the surface", "atoms_like_it_with_itself": 1, "bond_lengths_ang": {"O": [1.92, 1.93], "surface Si": [2.2, 2.47]}, "height_over_the_clean_face's_outermost_heavy_atom_ang": 1.0, "binding_energy_eV": {"r²SCAN": 937.45, "HSE06": 937.4, "PBEsol": 937.43}, "shifts": [{"from": "free Cu(hfac)(vtms)'s Cu bonded to 2 O and 2 C", "eV": {"r²SCAN": -2.23, "HSE06": -2.27, "PBEsol": -2.29}, "initial-state_part_in_r²SCAN_eV": 0.03, "final-state_part_in_r²SCAN_eV": -2.26}], "in_r²SCAN": {"bader_charge_without_and_with_the_hole_e": [0.43, 0.95], "species'_gain_of_bader_electrons_with_the_hole": 0.39, "moment_without_and_with_the_hole_muB": [0.17, 0.05], "correction_for_the_hole's_images_already_included_eV": 2.53}}, {"line": "O 1s", "atom": "O2", "which_is": "O in C5H7CuO2, bonded to C and Cu", "atoms_like_it_with_itself": 2, "bond_lengths_ang": {"C": [1.27], "Cu": [1.93]}, "height_over_the_clean_face's_outermost_heavy_atom_ang": 2.0, "binding_energy_eV": {"r²SCAN": 535.77, "HSE06": 535.61, "PBEsol": 535.87}, "shifts": [{"from": "free H2O's O bonded to 2 H", "eV": {"r²SCAN": -4.13, "HSE06": -4.29, "PBEsol": -4.03}, "initial-state_part_in_r²SCAN_eV": 0.15, "final-state_part_in_r²SCAN_eV": -4.28}], "in_r²SCAN": {"bader_charge_without_and_with_the_hole_e": [-1.18, -0.73], "species'_gain_of_bader_electrons_with_the_hole": 0.3, "correction_for_the_hole's_images_already_included_eV": 2.93}}, {"line": "C 1s", "atom": "C3", "which_is": "C in C5H7CuO2, bonded to O and 2 C", "atoms_like_it_with_itself": 2, "bond_lengths_ang": {"O": [1.27], "C": [1.4, 1.5]}, "height_over_the_clean_face's_outermost_heavy_atom_ang": 3.1, "rerun": "So r²SCAN and HSE06 were run again from r²SCAN's own ground state, which stops sooner, with less of that transfer, and those are the values here. Where a transfer is real, the first value may be the better one. PBEsol's correction for the images takes the new dipole too. At first r²SCAN gave 290.86 eV.", "doubt": "Its energy was slow to settle, probably as electrons drifted into a level that the hole pulls down. So every functional's value may include some or all of that transfer, and a measured line may be split, or lie higher. ", "binding_energy_eV": {"r²SCAN": 291.14, "HSE06": 291.26, "PBEsol": 291.09}, "shifts": [{"from": "free CH4's C bonded to 4 H", "eV": {"r²SCAN": 0.3, "HSE06": 0.42, "PBEsol": 0.25}, "initial-state_part_in_r²SCAN_eV": 3.18, "final-state_part_in_r²SCAN_eV": -2.88}], "in_r²SCAN": {"bader_charge_without_and_with_the_hole_e": [0.77, -0.38], "species'_gain_of_bader_electrons_with_the_hole": 0.28, "correction_for_the_hole's_images_already_included_eV": 3.02}}, {"line": "C 1s", "atom": "C4", "which_is": "C in C5H7CuO2, bonded to H and 2 C", "atoms_like_it_with_itself": 1, "bond_lengths_ang": {"H": [1.08], "C": [1.4, 1.4]}, "height_over_the_clean_face's_outermost_heavy_atom_ang": 3.7, "binding_energy_eV": {"r²SCAN": 288.58, "HSE06": 288.52, "PBEsol": 288.66}, "shifts": [{"from": "free CH4's C bonded to 4 H", "eV": {"r²SCAN": -2.26, "HSE06": -2.32, "PBEsol": -2.18}, "initial-state_part_in_r²SCAN_eV": 0.54, "final-state_part_in_r²SCAN_eV": -2.8}], "in_r²SCAN": {"bader_charge_without_and_with_the_hole_e": [-0.04, -1.29], "species'_gain_of_bader_electrons_with_the_hole": 0.24, "correction_for_the_hole's_images_already_included_eV": 3.11}}, {"line": "C 1s", "atom": "C5", "which_is": "C in C5H7CuO2, bonded to 3 H and C", "atoms_like_it_with_itself": 2, "bond_lengths_ang": {"H": [1.09, 1.09, 1.09], "C": [1.5]}, "height_over_the_clean_face's_outermost_heavy_atom_ang": 3.8, "binding_energy_eV": {"r²SCAN": 289.66, "HSE06": 289.66, "PBEsol": 289.65}, "shifts": [{"from": "free CH4's C bonded to 4 H", "eV": {"r²SCAN": -1.18, "HSE06": -1.18, "PBEsol": -1.19}, "initial-state_part_in_r²SCAN_eV": 0.86, "final-state_part_in_r²SCAN_eV": -2.04}], "in_r²SCAN": {"bader_charge_without_and_with_the_hole_e": [-0.05, -1.15], "species'_gain_of_bader_electrons_with_the_hole": 0.19, "correction_for_the_hole's_images_already_included_eV": 3.2}}, {"line": "Si 2p3/2", "atom": "Si6", "which_is": "surface Si bonded to 4 Si, and to Cu of the species", "atoms_like_it_with_itself": 1, "bond_lengths_ang": {"Si": [2.36, 2.39, 2.4, 2.42], "species Cu": [2.47]}, "height_over_the_clean_face's_outermost_heavy_atom_ang": -1.1, "binding_energy_eV": {"r²SCAN": 104.06, "HSE06": 104.15, "PBEsol": 104.2}, "shifts": [{"from": "the substrate's own line", "eV": {"r²SCAN": 0.22, "HSE06": 0.24, "PBEsol": 0.21}, "initial-state_part_in_r²SCAN_eV": 0.2, "final-state_part_in_r²SCAN_eV": 0.02}], "in_r²SCAN": {"bader_charge_without_and_with_the_hole_e": [-0.05, -1.35], "correction_for_the_hole's_images_already_included_eV": 2.46}}, {"line": "Si 2p3/2", "atom": "Si7", "which_is": "surface Si bonded to 3 Si, and to Cu of the species", "atoms_like_it_with_itself": 1, "bond_lengths_ang": {"Si": [2.32, 2.37, 2.42], "species Cu": [2.2]}, "height_over_the_clean_face's_outermost_heavy_atom_ang": -0.1, "binding_energy_eV": {"r²SCAN": 103.71, "HSE06": 103.83, "PBEsol": 103.87}, "shifts": [{"from": "the substrate's own line", "eV": {"r²SCAN": -0.14, "HSE06": -0.08, "PBEsol": -0.12}, "initial-state_part_in_r²SCAN_eV": -0.06, "final-state_part_in_r²SCAN_eV": -0.08}], "in_r²SCAN": {"bader_charge_without_and_with_the_hole_e": [0.1, -1.11], "moment_without_and_with_the_hole_muB": [0.16, 0.12], "correction_for_the_hole's_images_already_included_eV": 2.52}}], "agreement_of_the_functionals": {"shifts_whose_sign_they_agree_on": 6, "shifts_whose_sign_they_disagree_on": 0, "other_shifts_within_0.1_eV_of_zero_in_one_or_more": 1, "their_mean_span": "0.10 eV, or 7% of the shifts' mean size"}, "clean_face's_top_atoms'_binding_energies_in_r²SCAN_eV": ["Si bonded to H and 3 Si, 0.0 Å deep: 104.12", "Si bonded to 4 Si, 1.2 Å deep: 103.87"], "structure": {"about": "In Å, with z along the outward normal. The atoms with lines are numbered, and the rest of the species and the slab's nearest atoms follow.", "cell_ang": [[10.872, 0.0, 0.0], [0.0, 10.872, 0.0], [0.0, 0.0, 24.0]], "atoms": ["Cu1 0.00 0.00 0.00", "O2 0.53 1.55 1.03", "C3 -0.05 1.89 2.11", "C4 -1.16 1.24 2.67", "C5 -3.02 -0.42 2.84", "Si6 -0.13 -1.27 -2.11", "Si7 1.88 -0.37 -1.09", "C 0.53 3.09 2.79", "C -1.87 0.18 2.09", "O -1.63 -0.33 0.95", "H 1.61 2.96 2.91", "H 0.38 3.96 2.15", "H 0.07 3.28 3.76", "H -1.51 1.60 3.63", "H -3.05 -0.10 3.88", "H -2.96 -1.51 2.78", "H -3.96 -0.13 2.37", "H 6.49 0.29 0.38", "Si 2.69 1.45 -2.28", "Si -1.01 -3.14 -0.97", "Si 3.48 -2.11 -1.02", "Si -1.51 0.14 -3.45", "Si 1.21 -2.54 -3.65", "H 1.11 -5.18 0.39", "H -1.40 -2.85 0.43", "H -1.71 3.02 0.42", "H 3.86 -2.46 0.38", "Si 3.97 0.15 -3.74", "H 4.05 2.74 0.37", "Si 6.14 0.66 -1.02"]}, "run_times": ["the ground state of a slab in VASP, in PBEsol and then r²SCAN, with its answer to a field (94 atoms): 998 s on 16 vCPUs (Intel Xeon).", "the ground state of a slab in VASP, in PBEsol and then r²SCAN and then HSE06 (94 atoms): 1,187 s on 16 vCPUs (Intel Xeon).", "a core hole of a slab in VASP, in PBEsol and then r²SCAN, 7 runs (94 atoms): 434 to 1,320 s each on 16 vCPUs (AMD EPYC, Intel Xeon).", "a core hole of a slab in VASP, in PBEsol and then r²SCAN and then HSE06, 7 runs (94 atoms): 617 to 1,088 s each on 16 vCPUs (AMD EPYC, Intel Xeon).", "a core hole of a slab in VASP, in r²SCAN (94 atoms): 822 s on 16 vCPUs (AMD EPYC).", "a core hole of a slab in VASP, in r²SCAN and then HSE06 (94 atoms): 1,895 s on 16 vCPUs (AMD EPYC)."]}